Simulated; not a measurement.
{"subject": "cubic BN with C on 6.25% of the N sites (5.3×10²¹ cm⁻³)", "series": ["Dopants on 6.25% of the N sites of cubic BN (5.3×10²¹ cm⁻³)", "C on N in cubic BN"], "host": {"name": "cubic BN", "space_group": "F-43m", "conventional_vectors_ang": {"a": [3.61, 0.0, 0.0], "b": [0.0, 3.61, 0.0], "c": [0.0, 0.0, 3.61]}, "about": "Its lattice was relaxed beforehand in our DFT code, with r²SCAN.", "conduction_edge_at": "X", "valence_edge_at": "Γ"}, "cell": {"about": "One neutral dopant in a periodic cell with the undoped lattice, so the dopants form an ordered array, all of them substitutional, with no pairs, clusters or compensating defects. It doesn't show whether so much can be dissolved, or how much of it would be active in a real sample. In particular, one neutral dopant can't form a negative DX centre by taking another's electron.", "formula": "B16N15C", "nearest_dopants_apart_ang": 6.3, "vectors_ang": [[-3.61, 3.61, 3.61], [3.61, -3.61, 3.61], [3.61, 3.61, -3.61]]}, "structure": {"method": "r²SCAN in VASP 6.6.1 (our patched build), on a k-mesh of 4×4×4, shifted off Γ, with our own optimiser. PBEsol first relaxed 6 starts with no symmetry in a cell of 64 atoms: the dopant on its site, with its neighbours moved out or in, with a bond broken in either of two ways, and shaken. r²SCAN then relaxed the lowest few there, each with the symmetry that it nearly had, and the best once more with no symmetry and a bond stretched. The lowest, and up to three others that might be lower at this concentration, were then relaxed in this cell. A form with less symmetry is taken only if it's lower by about 0.03 eV. In r²SCAN, a dopant whose valence differs from the replaced atom's began with a moment, and unless one is given lost it, or was lower without it. A hybrid's own relaxation, which wasn't run, might trap a carrier that this leaves free. On a k-mesh of 6×6×6, shifted off Γ, the best form's forces were large, so it was relaxed again there.", "site": "N site, beside 4 B", "point_group": "-43m", "keeps_the_site's_symmetry": true, "dopant's_move_ang": 0.0, "bonds_ang": ["B 1.573", "B 1.573", "B 1.573", "B 1.573"], "the_replaced_atom's_bonds_ang": ["B 1.563", "B 1.563", "B 1.563", "B 1.563"], "atoms_near_the_dopant_ang": ["C 0.000 0.000 0.000", "B -0.908 -0.908 -0.908", "B -0.908 0.908 0.908", "B 0.908 0.908 -0.908", "B 0.908 -0.908 0.908", "N -0.003 -1.814 1.813", "N -0.003 1.813 -1.814", "N -1.813 -0.003 1.813", "N 1.814 1.813 0.003", "N 1.814 0.003 1.813", "N -1.813 1.813 -0.003", "N 0.003 1.814 1.813", "N 0.003 -1.814 -1.814", "N 1.814 -0.003 -1.814", "N 1.814 -1.814 -0.003", "N -1.813 0.003 -1.814", "N -1.813 -1.814 0.003", "B -0.899 -0.899 2.705", "B 2.705 0.899 0.899", "B -0.899 2.705 -0.899", "B 0.900 -2.705 -0.900", "B 0.899 2.705 0.899", "B 0.900 0.899 2.705", "B 0.900 -0.900 -2.705", "B -0.899 -2.705 0.899", "B 2.705 -0.899 -0.899", "B -0.899 0.899 -2.705", "B -2.705 0.899 -0.899", "B -2.705 -0.899 0.899"]}, "lattice_strain": {"method": "r²SCAN in VASP 6.6.1 (our patched build): the doped cell's stress, less the undoped cell's and corrected for the plane waves' cutoff and the forces left on its atoms, over the host's stiffness. This is the strain that would free the cell, to first order, averaged over the dopant's orientations. It includes the free carriers' own effect. The bands below are at the undoped lattice, and the gap's further change is the undoped host's under this strain, in r²SCAN.", "known_error": "Against measured lattices, for 17 dopants in Si, Ge, diamond, GaAs, GaSb and two oxides, the median error in the strain over the dopants' density was 0.25 Å³, or 9%, with every sign right, which passed our check. In those oxides, Nb's in SrTiO₃ was 1% too large, and Sn's in In₂O₃ 37% too small. It has no layered host.", "mean_linear_strain_percent": 0.321, "linear_strain_over_the_dopants'_density_ang3": 0.6, "gap's_further_change_eV": -0.013}, "bands": {"method": "Each method is a self-consistent run in VASP 6.6.1 (our patched build) on the structure above, with a Gaussian smearing of 0.08 eV and no spin–orbit coupling. Our own script unfolds its orbitals by projecting them on the host's Bloch states. A doped cell's band edge is where most of the weight of the host's edge state has gone, so the dopant's own states may lie in the gap beyond it. Where the dopant splits degenerate states, an edge or valley is the mean of those that fold onto one k-point of the cell. Changes are from the same cell with no dopant, and an edge's own shift is against the mean potential at the cores of the host's atoms beyond the dopant's neighbours. A share on an atom is that of the weight within all the atoms' spheres. Carriers count as free where over half of their orbital (or 35%, if that gives a whole number of them) lies on the host's few states nearest the edge, or nearly all on its nearest dozen, and the edge itself holds some. Two filled orbitals that share one such state evenly count as one. The plane waves reach 430 eV, with the PAW files B_GW, C_GW and N_GW. The undoped host's Fermi surface for that many carriers comes from fine k-meshes of its primitive cell, in the same method, at 0 K, and gives the rigid bands' values. The unfolded band's shift and slope at 4 pairs of k-points then give the values with the dopant, and those with the same carriers in a uniform background in its place. Those points lie away from the array's Bragg planes, on HSE06's surface for the nearest of 0.5, 1, 2 or 3 carriers in the cell. An ordered array also slows an orbital just by mixing in the host's states that it folds nearby, as a random alloy wouldn't. So the slope is divided by that which the same mixture of up to 14 of the nearest would have in the rigid bands. The Fermi level and the edges keep the array's repulsion between those states, except among nearly level ones, whose mean is taken. The optical mass is ne²/ε₀ωp², with ωp unscreened, so a measured plasma edge lies lower by about √ε∞. It has no enhancement by phonons. None of these functionals has the carriers' dynamical screening, which narrows a real doped crystal's gap, and only the hybrid has part of their exchange. The array folds host states near the valence edge onto each other, and the dopant's self-consistent potential mixes them. The scattering potential is the root-mean-square matrix element between those that first become nearly level, about 0.47 eV from the edge and 1.23 Å⁻¹ apart, times the cell's volume. Where a second band is nearly level at the same wavevector, the mean includes the element with it too, which may be zero by symmetry. In the Born approximation the rate of scattering between them goes as its square. It isn't a mobility, and says nothing of scattering between other states. It's left out where the dopant mixes them strongly with further levels. Levels are from the doped cell's valence edge, and their ranges are over the k-points that were run. The dopant's own are the states with over a quarter of their weight on it, within the energies that were looked at.", "known_error": "The masses missed our check against measured plasma energies: for 10 pairs of host and dopant, HSE06's median error was 32%, and the meta-GGAs' 19 to 34%. In HSE06, Mo in In₂O₃ got no mass, and counts as a miss. P in Ge was within 1%, Sn in In₂O₃ about 10% too light, C in GaAs 45% too heavy, and Nb in SrTiO₃ 65% too light. Two labs' masses for Al in ZnO themselves differ by a factor of 1.8. The rise of the absorption edge, or of the Fermi level over the valence edge, missed our check: for 10 donors in oxides and GaN, HSE06's was always above the measured one, by a median of 0.24 eV, or 82%, and the meta-GGAs' by 0.23 to 0.29 eV. It had the right order in 39 of the 41 pairs of one lab's samples that differ by over 0.05 eV. The gap's narrowing by carriers missed our check: for Si in β-Ga₂O₃ and Zn in GaAs, HSE06 gave only about 12% of that inferred from measurements, and the meta-GGAs about 5%. In our tests on F in ZnO and Al in Si, a cutoff of 620 eV with finer grids moved the meta-GGAs' change of gap, Fermi level and mass by at most 1%. For Al in 54 atoms of Si, a finer k-mesh moved HSE06's by 3%, 1% and under 1%. The array's shape matters. For 147 dopants in two shapes of cell, scaled to one concentration, r²SCAN's change of gap differed by a median of 0.012 eV (28% of it), and for one in ten by over 0.04 eV, or more than its own size. Between two shapes of cell, for 120 donors and acceptors in r²SCAN, the dopant's effect on the Fermi level differed by a median of 0.006 eV (2% of its depth), and for one in ten by over 0.04 eV (9%). Its effect on the mass differed by under 4% of the mass for nine in ten.", "HSE06, a screened hybrid": {"k_mesh": "3×3×3, through Γ", "spin": "It was run without spin.", "outcome": "Each dopant gives 1 free hole to the host's valence band, or 5.3×10²¹ cm⁻³.", "undoped_gap_eV": 5.787, "gap_change_eV": -0.517, "conduction_edge": {"shift_eV": 0.23, "weight_kept_percent": 99, "on_the_dopant_percent": 2.1, "split_between": [{"shift_eV": 0.152, "weight_percent": 67}, {"shift_eV": 0.39, "weight_percent": 33}]}, "valence_edge": {"shift_eV": 0.747, "weight_kept_percent": 84, "on_the_dopant_percent": 15.0, "split_between": [{"shift_eV": -1.257, "weight_percent": 15}, {"shift_eV": 0.747, "weight_percent": 83}]}, "free_holes": {"with_the_dopant": {"fermi_level_below_the_valence_edge_eV": 0.417, "fermi_level_below_the_conduction_edge_eV": 5.687, "optical_mass_in_electron_masses": 0.733, "unscreened_plasma_energy_eV": 3.16}, "undoped_in_a_uniform_background": {"gap_change_eV": -0.043, "fermi_level_below_the_valence_edge_eV": 0.564, "optical_mass_in_electron_masses": 0.711, "unscreened_plasma_energy_eV": 3.21}, "undoped_with_rigid_bands": {"fermi_level_below_the_valence_edge_eV": 0.521, "optical_mass_in_electron_masses": 0.736, "unscreened_plasma_energy_eV": 3.16, "states_at_the_fermi_level_per_eV_cm3": 1.6e+22}}, "band_at_the_fermi_surface": {"slope_over_the_undoped_band's": 1.0, "at_each_pair_of_k_points": [1.03, 1.0, 1.0, 1.0], "with_only_the_seven_nearest_put_down_to_the_array": 0.97, "with_the_array's_own_slowing": 0.84, "weight_kept_percent": 64, "on_the_dopant_percent": 18.0, "mostly_in_its_shell": "p", "on_the_replaced_atom_when_undoped_percent": 5.1}, "scattering_potential_for_holes_eV_ang3": 91.0, "notes": ["The dopant's effect on the Fermi level's depth is uncertain. Against the uniform background it's -0.15 eV by the sampled k-points, but -0.09 eV by the two cells' own k-meshes, of a depth of 0.42 eV.", "The mass with the dopant is rough, and may change much with the cell, since the band keeps only 64% of its weight at the sampled k-points."]}, "r²SCAN, a meta-GGA": {"k_mesh": "6×6×6, shifted off Γ", "spin": "It was run without spin.", "outcome": "Each dopant gives 1 free hole to the host's valence band, or 5.3×10²¹ cm⁻³.", "undoped_gap_eV": 4.99, "gap_change_eV": -0.334, "conduction_edge": {"shift_eV": 0.224, "weight_kept_percent": 99, "on_the_dopant_percent": 2.0, "split_between": [{"shift_eV": 0.15, "weight_percent": 67}, {"shift_eV": 0.376, "weight_percent": 33}]}, "valence_edge": {"shift_eV": 0.558, "weight_kept_percent": 85, "on_the_dopant_percent": 14.0, "split_between": [{"shift_eV": -1.237, "weight_percent": 14}, {"shift_eV": 0.558, "weight_percent": 85}]}, "free_holes": {"with_the_dopant": {"fermi_level_below_the_valence_edge_eV": 0.381, "fermi_level_below_the_conduction_edge_eV": 5.037, "optical_mass_in_electron_masses": 0.783, "unscreened_plasma_energy_eV": 3.06}, "undoped_in_a_uniform_background": {"gap_change_eV": 0.106, "fermi_level_below_the_valence_edge_eV": 0.501, "optical_mass_in_electron_masses": 0.762, "unscreened_plasma_energy_eV": 3.1}, "undoped_with_rigid_bands": {"fermi_level_below_the_valence_edge_eV": 0.505, "optical_mass_in_electron_masses": 0.755, "unscreened_plasma_energy_eV": 3.12, "states_at_the_fermi_level_per_eV_cm3": 1.6e+22}, "rigid_bands'_change_with_spin_orbit_coupling": {"fermi_level's_depth_eV": 0.007, "optical_mass_percent": 0}}, "band_at_the_fermi_surface": {"slope_over_the_undoped_band's": 0.96, "at_each_pair_of_k_points": [0.98, 0.97, 0.96, 0.96], "with_only_the_seven_nearest_put_down_to_the_array": 0.94, "with_the_array's_own_slowing": 0.81, "weight_kept_percent": 65, "on_the_dopant_percent": 18.0, "mostly_in_its_shell": "p", "on_the_replaced_atom_when_undoped_percent": 5.2}, "scattering_potential_for_holes_eV_ang3": 77.0, "dopant's_own_levels": [{"shell": "p", "lies": "in the valence band", "mean_eV": -1.35, "range_eV": [-1.55, -1.17], "filled_percent": 100, "on_the_dopant_percent": 29}], "energies_looked_at_eV": [-1.4, 8.2], "notes": ["The dopant's effect on the Fermi level's depth is uncertain. Against the uniform background it's -0.12 eV by the sampled k-points, but -0.19 eV by the two cells' own k-meshes, of a depth of 0.38 eV.", "The mass with the dopant is rough, and may change much with the cell, since the band keeps only 65% of its weight at the sampled k-points."]}, "TASK, a meta-GGA made for band gaps": {"k_mesh": "6×6×6, shifted off Γ", "spin": "It was run without spin.", "outcome": "Each dopant gives 1 free hole to the host's valence band, or 5.3×10²¹ cm⁻³.", "undoped_gap_eV": 5.445, "gap_change_eV": -0.373, "conduction_edge": {"shift_eV": 0.221, "weight_kept_percent": 99, "on_the_dopant_percent": 2.0, "split_between": [{"shift_eV": 0.143, "weight_percent": 67}, {"shift_eV": 0.38, "weight_percent": 33}]}, "valence_edge": {"shift_eV": 0.594, "weight_kept_percent": 85, "on_the_dopant_percent": 15.0, "split_between": [{"shift_eV": -1.278, "weight_percent": 14}, {"shift_eV": 0.594, "weight_percent": 84}]}, "free_holes": {"with_the_dopant": {"fermi_level_below_the_valence_edge_eV": 0.391, "fermi_level_below_the_conduction_edge_eV": 5.463, "optical_mass_in_electron_masses": 0.741, "unscreened_plasma_energy_eV": 3.15}, "undoped_in_a_uniform_background": {"gap_change_eV": 0.115, "fermi_level_below_the_valence_edge_eV": 0.516, "optical_mass_in_electron_masses": 0.727, "unscreened_plasma_energy_eV": 3.18}, "undoped_with_rigid_bands": {"fermi_level_below_the_valence_edge_eV": 0.521, "optical_mass_in_electron_masses": 0.72, "unscreened_plasma_energy_eV": 3.19, "states_at_the_fermi_level_per_eV_cm3": 1.6e+22}}, "band_at_the_fermi_surface": {"slope_over_the_undoped_band's": 0.97, "at_each_pair_of_k_points": [0.99, 0.98, 0.97, 0.97], "with_only_the_seven_nearest_put_down_to_the_array": 0.95, "with_the_array's_own_slowing": 0.82, "weight_kept_percent": 65, "on_the_dopant_percent": 18.0, "mostly_in_its_shell": "p", "on_the_replaced_atom_when_undoped_percent": 5.3}, "scattering_potential_for_holes_eV_ang3": 81.0, "dopant's_own_levels": [{"shell": "p", "lies": "in the valence band", "mean_eV": -1.41, "range_eV": [-1.63, -1.22], "filled_percent": 100, "on_the_dopant_percent": 29}], "energies_looked_at_eV": [-1.5, 8.6], "notes": ["The dopant's effect on the Fermi level's depth is uncertain. Against the uniform background it's -0.13 eV by the sampled k-points, but -0.20 eV by the two cells' own k-meshes, of a depth of 0.39 eV.", "The mass with the dopant is rough, and may change much with the cell, since the band keeps only 65% of its weight at the sampled k-points."]}, "LAK, a meta-GGA made for gaps and bonding": {"k_mesh": "6×6×6, shifted off Γ", "spin": "It was run without spin.", "outcome": "Each dopant gives 1 free hole to the host's valence band, or 5.3×10²¹ cm⁻³.", "undoped_gap_eV": 5.528, "gap_change_eV": -0.354, "conduction_edge": {"shift_eV": 0.218, "weight_kept_percent": 99, "on_the_dopant_percent": 1.8, "split_between": [{"shift_eV": 0.142, "weight_percent": 67}, {"shift_eV": 0.373, "weight_percent": 33}]}, "valence_edge": {"shift_eV": 0.572, "weight_kept_percent": 85, "on_the_dopant_percent": 14.0, "split_between": [{"shift_eV": -1.26, "weight_percent": 14}, {"shift_eV": 0.572, "weight_percent": 85}]}, "free_holes": {"with_the_dopant": {"fermi_level_below_the_valence_edge_eV": 0.388, "fermi_level_below_the_conduction_edge_eV": 5.562, "optical_mass_in_electron_masses": 0.776, "unscreened_plasma_energy_eV": 3.07}, "undoped_in_a_uniform_background": {"gap_change_eV": 0.107, "fermi_level_below_the_valence_edge_eV": 0.511, "optical_mass_in_electron_masses": 0.755, "unscreened_plasma_energy_eV": 3.12}, "undoped_with_rigid_bands": {"fermi_level_below_the_valence_edge_eV": 0.515, "optical_mass_in_electron_masses": 0.749, "unscreened_plasma_energy_eV": 3.13, "states_at_the_fermi_level_per_eV_cm3": 1.6e+22}}, "band_at_the_fermi_surface": {"slope_over_the_undoped_band's": 0.96, "at_each_pair_of_k_points": [0.97, 0.97, 0.96, 0.96], "with_only_the_seven_nearest_put_down_to_the_array": 0.94, "with_the_array's_own_slowing": 0.81, "weight_kept_percent": 65, "on_the_dopant_percent": 18.0, "mostly_in_its_shell": "p", "on_the_replaced_atom_when_undoped_percent": 5.1}, "scattering_potential_for_holes_eV_ang3": 79.0, "dopant's_own_levels": [{"shell": "p", "lies": "in the valence band", "mean_eV": -1.39, "range_eV": [-1.61, -1.19], "filled_percent": 100, "on_the_dopant_percent": 29}], "energies_looked_at_eV": [-1.4, 8.7], "notes": ["The dopant's effect on the Fermi level's depth is uncertain. Against the uniform background it's -0.12 eV by the sampled k-points, but -0.19 eV by the two cells' own k-meshes, of a depth of 0.39 eV.", "The mass with the dopant is rough, and may change much with the cell, since the band keeps only 65% of its weight at the sampled k-points."]}, "agreement": "The methods agree on the number of free carriers. At the undoped lattice the gap narrows in HSE06, r²SCAN, TASK and LAK. Against the rigid bands', the optical mass changes by no more than 8% in HSE06, r²SCAN, TASK and LAK."}, "run_times": ["PBEsol relaxation of a doped cell in VASP, 6 runs (64 atoms): 79 to 193 s each on 8 vCPUs (AMD EPYC, Intel Xeon).", "r²SCAN relaxation of a doped cell in VASP, 4 runs (32 to 64 atoms): 146 to 538 s each on 8 vCPUs (AMD EPYC).", "r²SCAN relaxation of a doped cell in VASP (64 atoms): 1,877 s on 32 vCPUs (AMD EPYC).", "r²SCAN relaxation of a doped cell in VASP (64 atoms): 103 s on 16 vCPUs (AMD EPYC).", "r²SCAN bands of the doped cell in VASP, 2 runs (32 atoms): 187 to 212 s each on 8 vCPUs (AMD EPYC, Intel Xeon).", "r²SCAN stress of the doped cell in VASP, 2 runs (32 atoms): 200 to 347 s each on 8 vCPUs (AMD EPYC, Intel Xeon).", "r²SCAN stress of the undoped cell in VASP (32 atoms): 219 s on 8 vCPUs (AMD EPYC).", "r²SCAN bands of the undoped cell in VASP (32 atoms): 164 s on 8 vCPUs (Intel Xeon).", "r²SCAN bands of the undoped cell with carriers in a uniform background in VASP (32 atoms): 155 s on 8 vCPUs (Intel Xeon).", "TASK bands of the doped cell in VASP (32 atoms): 125 s on 8 vCPUs (AMD EPYC).", "TASK bands of the undoped cell in VASP (32 atoms): 114 s on 8 vCPUs (Intel Xeon).", "TASK bands of the undoped cell with carriers in a uniform background in VASP (32 atoms): 86 s on 8 vCPUs (AMD EPYC).", "LAK bands of the doped cell in VASP (32 atoms): 154 s on 8 vCPUs (AMD EPYC).", "LAK bands of the undoped cell in VASP (32 atoms): 155 s on 8 vCPUs (AMD EPYC).", "LAK bands of the undoped cell with carriers in a uniform background in VASP (32 atoms): 156 s on 8 vCPUs (AMD EPYC).", "HSE06 bands of the doped cell in VASP (32 atoms): 296 s on 16 vCPUs (Intel Xeon).", "HSE06 bands of the undoped cell in VASP (32 atoms): 509 s on 16 vCPUs (AMD EPYC).", "HSE06 bands of the undoped cell with carriers in a uniform background in VASP (32 atoms): 337 s on 16 vCPUs (Intel Xeon)."]}